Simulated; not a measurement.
{"material": "amorphous Al₃O₃N", "defect": "electrons trapped by the film itself, singly and as a closed-shell pair", "method": "These results are calculated by density functional theory, in the hybrid HSE06 unless a key names another functional. The film is modelled by 6 periodic cells, with no surface, which were chosen from 12 for a low energy and a wide gap. First the learned potential PET-MAD-S 1.6 quenched them from the melt at about 60 K/ps, with springs to keep hot anions from pairing. r²SCAN then aged each by keeping whichever of over 100 local disturbances lowered it, and r²SCAN+rVV10 relaxed it to zero stress. Plain r²SCAN then relaxed its atoms once more. Each site is one cell, with the deepest trap that was found in it at each charge. A pair can lie elsewhere than a single carrier, or switch several bonds, so U needn't be one trap's. Our plane-wave PAW DFT code relaxed each charge at fixed volume and spin, first in r²SCAN (500 eV) from distorted starts and from the neighbouring charges' structures, and then in HSE06 (450 eV) from the best of those, at the k-point (¼, ¼, ¼), with Γ too for the band edges. Spin–orbit coupling and zero-point motion are left out. Charged cells have Kumagai and Oba's correction, and vertical levels that of Gake et al., both in our own code, with the film's dielectric constants from perturbation theory in r²SCAN, at Γ in one to three of its cells.", "known_error": "In our tests, mostly on vacancies, H and main-group guests in oxides and nitrides, a site's thermodynamic level in HSE06 moved by 0.05 eV in VASP at the same structures (root mean square), by 0.2 in a cell four times as large, and by 0.2 with 60% more starts, which moved a mean of six sites by 0.1. Most hardly moved, and a few by 1 eV or more. Those starts moved HSE06's vertical levels by 0.4 eV, and formation energies in both HSE06 and r²SCAN by 0.2, apart from two sites in Si₃N₄. Where we compared them, HSE06's gaps of such cells lay from about 1.5 eV under measured ones (SiO₂ and AlN) to about 1 over (Nb₂O₅), so whether a level near an edge is in a real film's gap isn't settled.", "check_against_measurements": "We found no measured level of an identified defect in an amorphous nitride. In HSE06, eleven vertical levels in amorphous oxides were 0.9 eV from measured absorption, photoemission and detrapping energies (root mean square), which misses our bar of 0.6, though an absorption also has the attraction that these leave out. The error in a change was 1.2 eV, against 2.1 for predicting none. HSE06's thermodynamic levels in two silicate glasses failed against redox potentials in melts: under 80% of pairs were in order, and changes were worse than predicting none. A melt compensates each charge and these cells don't, and the errors follow the defect's charge, by about 1 eV for each unit.", "definitions": "A level is the Fermi level at which two relaxed charges are equal in energy, whatever barrier lies between them. A vertical level keeps the atoms of its first charge, and has no attraction between electron and hole. Each method's edges are its own highest filled and lowest empty levels of the same cell with nothing added. They can be tail states, and they and the film's own traps can lie on the miscoordinated atoms that a fast quench leaves. U is the level at which a charge gains an electron less that at which it loses one. A carrier counts as spread if under about half of it lies in a sphere of 15 atoms' volume. So small a cell can't hold a shallow, hydrogen-like state. A state with no unpaired electron is spin-restricted. Each method has its own state of each charge, which is the lowest that it found, except that one with a spread carrier has to be 0.7 eV lower to count. Charges that weren't tried can be lower, as the film itself can trap further carriers. A bond is any contact within 0.45 Å of the covalent radii's sum that no third atom bridges at over 80°. An atom's spin or share is that in its Voronoi cell.", "charges_tried": ["0", "−1", "−2"], "site": "1 of 6", "the_host_cells_atoms_by_number_of_bonds_in_r2scan": {"Al": {"4": 28, "5": 18, "6": 2}, "N": {"4": 16}, "O": {"3": 42, "4": 6}}, "structure_before_relaxing_made_from_the_r2scan_host": {"lattice_angstrom": [[10.774, 0.157, -0.122], [0.156, 10.521, -0.106], [-0.125, -0.107, 10.393]], "positions_angstrom": {"Al1": [5.99, 8.97, 6.45], "Al2": [10.01, 6.45, 3.83], "Al3": [9.03, 1.43, 5.79], "Al4": [8.91, 4.78, 9.29], "Al5": [5.64, 1.36, 5.29], "Al6": [7.68, 0.82, 0.96], "Al7": [2.91, 2.69, 2.61], "Al8": [1.27, 5.14, 8.08], "Al9": [4.89, 2.21, 9.53], "Al10": [9.44, 9.03, 2.05], "Al11": [3.37, 8.53, 4.75], "Al12": [6.07, 7.65, 3.89], "Al13": [5.68, 3.26, 1.41], "Al14": [7.52, 6.14, 5.97], "Al15": [10.36, 1.23, 1.78], "Al16": [0.39, 3.53, 4.42], "Al17": [7.42, 10.26, 3.69], "Al18": [6.94, 5.5, 3.08], "Al19": [7.24, 8.26, 1.04], "Al20": [1.81, 1.63, 10.02], "Al21": [9.11, 9.63, 8.13], "Al22": [4.69, 8.65, 9.72], "Al23": [5.06, 0.33, 1.96], "Al24": [8.85, 3.89, 2.1], "Al25": [1.78, 0.96, 4.71], "Al26": [5.54, 5.31, 9.24], "Al27": [4.84, 6.03, 6.11], "Al28": [10.25, 7.15, 7.22], "Al29": [6.33, 3.28, 6.9], "Al30": [2.38, 6.76, 10.2], "Al31": [2.74, 8.06, 7.6], "Al32": [7.39, 7.44, 8.73], "Al33": [1.24, 9.18, -0.06], "Al34": [1.91, 7.12, 2.56], "Al35": [1.87, 6.08, 5.5], "Al36": [10.3, 6.59, 0.78], "Al37": [6.49, 0.01, 8.87], "Al38": [3.19, 3.37, 5.77], "Al39": [1.0, 2.23, 6.86], "Al40": [0.38, 3.56, 1.07], "Al41": [0.56, 10.11, 7.22], "Al42": [9.68, 1.63, 9.02], "Al43": [9.36, 4.03, 6.96], "Al44": [2.33, 10.33, 2.22], "Al45": [8.98, 8.81, 5.14], "Al46": [3.57, 0.42, 7.5], "Al47": [3.39, 4.56, 0.68], "Al48": [4.64, 7.42, 1.71], "N49": [1.4, 6.79, 7.15], "N50": [10.15, 3.0, 5.73], "N51": [7.06, 8.84, 4.82], "N52": [2.11, 2.83, 4.29], "N53": [2.14, 3.19, 0.93], "N54": [9.74, 4.83, 0.56], "N55": [3.16, 6.29, 1.48], "N56": [6.66, 8.75, 9.76], "N57": [10.15, 5.36, 7.97], "N58": [4.9, 3.92, 10.24], "N59": [5.91, 1.47, 0.71], "N60": [2.81, 8.33, 9.42], "N61": [6.42, 7.02, 2.15], "N62": [4.21, 7.85, 6.32], "N63": [7.74, 9.84, 1.96], "N64": [6.2, 5.98, 4.72], "O65": [4.31, 3.71, 2.37], "O66": [7.42, 9.76, 7.37], "O67": [1.89, 8.7, 1.81], "O68": [4.75, -0.51, 8.6], "O69": [4.79, 9.22, 1.15], "O70": [10.84, 9.83, 8.81], "O71": [1.8, 3.84, 6.99], "O72": [7.35, 5.7, 9.3], "O73": [8.72, 5.33, 3.31], "O74": [2.31, 5.14, 9.49], "O75": [9.72, 8.23, 3.62], "O76": [10.38, 10.09, 1.11], "O77": [4.94, 2.91, 5.73], "O78": [0.61, 7.18, 10.34], "O79": [9.13, 6.86, 5.64], "O80": [7.71, 4.49, 6.58], "O81": [4.86, 6.79, 9.92], "O82": [5.05, 10.56, 6.09], "O83": [8.79, 0.1, 4.65], "O84": [4.45, 8.07, 3.44], "O85": [2.8, 10.04, 4.12], "O86": [5.85, 0.78, 3.61], "O87": [10.16, 8.96, 6.5], "O88": [1.85, 0.24, 0.53], "O89": [3.33, 1.58, 9.03], "O90": [7.06, 4.02, 2.12], "O91": [2.33, 9.75, 7.17], "O92": [3.51, 1.04, 2.34], "O93": [2.07, 7.37, 4.32], "O94": [0.46, 5.27, 4.8], "O95": [2.72, 1.62, 6.4], "O96": [0.7, 1.71, 8.53], "O97": [9.4, 0.74, 7.43], "O98": [7.26, 1.95, 5.84], "O99": [10.54, 3.45, 2.64], "O100": [5.31, 4.86, 7.5], "O101": [0.86, 0.83, 3.06], "O102": [0.33, 6.33, 2.46], "O103": [8.96, 7.67, 1.02], "O104": [6.68, 7.24, 7.11], "O105": [3.39, 5.18, 5.51], "O106": [10.62, 2.14, 0.23], "O107": [0.5, 0.65, 5.9], "O108": [8.19, 0.52, 9.65], "O109": [8.87, 3.16, 8.53], "O110": [6.04, 1.97, 8.24], "O111": [8.69, 1.96, 1.89], "O112": [9.06, 7.84, 8.43]}}, "gap_in_hse06_ev": 4.67, "gap_in_r2scan_ev": 3.72, "levels": [{"charges": "0/−1", "above_valence_edge_in_hse06_ev": 4.83, "below_conduction_edge_in_hse06_ev": -0.16, "above_valence_edge_in_r2scan_ev": 4.1, "notes_on_hse06": ["Here it lies above the conduction edge, so charge −1 is at best metastable."]}, {"charges": "−1/−2", "above_valence_edge_in_hse06_ev": 4.22, "below_conduction_edge_in_hse06_ev": 0.45, "above_valence_edge_in_r2scan_ev": 3.58}, {"charges": "0/−2", "above_valence_edge_in_hse06_ev": 4.52, "below_conduction_edge_in_hse06_ev": 0.14, "above_valence_edge_in_r2scan_ev": 3.84}], "vertical_levels": [{"from_charge": "−1", "to_charge": "0", "above_valence_edge_in_hse06_ev": 2.65, "below_conduction_edge_in_hse06_ev": 2.02}, {"from_charge": "−2", "to_charge": "−1", "above_valence_edge_in_hse06_ev": 2.76, "below_conduction_edge_in_hse06_ev": 1.91}], "u_by_charge_in_hse06_ev": {"−1": -0.61}, "states_in_hse06": [{"charge": "0", "unpaired_electrons": 0, "lowest_of_the_charges_tried_at_fermi_levels": "below 4.52 eV", "unpaired_electrons_tried_in_either_method": [0], "starts": {"HSE06": 1, "r²SCAN": 4}, "largest_force_ev_per_angstrom": 0.01}, {"charge": "−1", "unpaired_electrons": 1, "carriers": "bound", "correction_included_in_hse06_ev": 0.21, "atoms_with_most_spin": [{"atom": "Al37", "spin": 0.42, "bonds": "O at 1.76, N at 1.89, O at 1.93, O at 2.11, Al at 2.75 Å"}, {"atom": "Al9", "spin": 0.14, "bonds": "O at 1.71, O at 1.83, N at 1.93, N at 2.01, Al at 2.75 Å"}, {"atom": "N59", "spin": 0.11, "bonds": "Al at 1.86, Al at 1.86, Al at 1.87, Al at 2.01 Å"}], "other_minima": [{"uncorrected_energy_over_this_in_hse06_ev": 0.36, "unpaired_electrons": 1}], "unpaired_electrons_tried_in_either_method": [1], "starts": {"HSE06": 6, "r²SCAN": 14}, "largest_force_ev_per_angstrom": 0.019, "relaxed_positions_of_atoms_that_moved_over_0.15_angstrom": {"Al9": [5.12, 2.11, 9.5], "Al29": [6.31, 3.47, 6.77], "Al37": [6.44, -0.25, 8.97], "N59": [5.96, 1.55, 0.87], "O68": [4.76, -0.93, 8.32], "O89": [3.49, 1.41, 9.03], "O100": [5.27, 4.98, 7.39], "O110": [6.12, 2.52, 8.18]}}, {"charge": "−2", "unpaired_electrons": 0, "carriers": "bound", "lowest_of_the_charges_tried_at_fermi_levels": "above 4.52 eV", "correction_included_in_hse06_ev": 0.7, "shortest_new_or_shortened_unbridged_contacts_between_the_films_cations": ["Al8–Al40 at 2.64 Å"], "trapped_pairs": [{"what": "a pair of electrons", "mainly_on": [{"atom": "Al40", "share": 0.3, "bonds": "O at 1.87, N at 1.88, N at 1.93, Al at 2.64 Å"}, {"atom": "Al8", "share": 0.2, "bonds": "O at 1.85, O at 1.88, N at 2.03, N at 2.15, Al at 2.64 Å"}]}], "unpaired_electrons_tried_in_either_method": [0], "starts": {"HSE06": 1, "r²SCAN": 21}, "largest_force_ev_per_angstrom": 0.037, "relaxed_positions_of_atoms_that_moved_over_0.15_angstrom": {"Al6": [7.93, 0.75, 0.97], "Al8": [1.17, 4.92, 8.34], "Al10": [9.44, 9.18, 2.14], "Al15": [10.39, 1.67, 1.85], "Al30": [2.52, 6.69, 10.16], "Al33": [1.42, 9.08, -0.21], "Al40": [0.54, 3.81, 0.17], "N57": [9.99, 5.45, 7.85], "O74": [2.73, 5.18, 9.36], "O76": [9.99, 10.55, 1.3], "O96": [0.75, 1.43, 8.4], "O99": [10.39, 3.31, 2.77], "O103": [9.08, 7.84, 1.02], "O106": [10.71, 2.21, 0.1], "O111": [8.62, 2.21, 1.64]}}]}